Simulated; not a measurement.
{"subject": "Diffusion of one Zr adatom at an A step (with a square microfacet) of fcc Co(111)", "series": ["Adatoms at an A step (with a square microfacet) of fcc Co(111), in which the adatom changes", "Zr adatoms at an A step (with a square microfacet) of metals' close-packed faces, in which the substrate's metal changes"], "substrate": "The cell has Co₈₀ and one adatom, in 10.06 × 10.37 Å at 90°, and is 24.0 Å high. It was cut from the fcc crystal (a = 3.557 Å in RPBE), with close-packed rows along x, and its lowest 40 atoms are held. The slab is the vicinal (3 2 2) face, whose straight steps have no kinks and lie only four or five rows apart. In RPBE the slab's moments of over 0.3 μB are all parallel. The clean slab was relaxed in each semilocal method, also from one random shake, which found nothing lower by over 0.02 eV. No other reconstruction was tried, whatever the real face does.", "method": {"RPBE": "Plane-wave PAW in the DFT code, with a cutoff of 420 eV (the middle of a smooth one), 3 × 3 k-points centred on Γ, Gaussian smearing of 0.15 eV extrapolated to zero, and a dipole correction. Spin is collinear, with a free moment. Each site and saddle is converged to 0.03 eV/Å on DFT's own forces, and each saddle's DFT curvature along its path is negative or nearly zero, unless a doubt says otherwise. Forces had an SCF tolerance of 1e-6 eV an atom, which is looser than the default. Each energy had the default, and the program's search for lower electronic states. In a magnetic slab that search keeps the order of the slab's moments.", "r²SCAN+rVV10": "Converged in the same way at its own lattice constant (-1.5%), with a cutoff of 510 eV. RPBE's points didn't give its barriers, so it had a search of its own, from those paths.", "search": "The learned potential PET-OMat-S v1.0.0, corrected to this case's 83 RPBE points, proposed the structures. From 16 unlike places it found 6 sites and traced 7 paths between sites, and 4 exchanges with one surface atom, of which DFT followed the lowest if it came within about 0.6 eV of the hops. Every energy here is DFT's, but which sites a saddle joins, and the stability of each point in other directions, rest on that corrected potential.", "left_out": "The energies have no zero-point or thermal part, and no spin–orbit coupling. The cell is neutral, and the surface has no defects but those named."}, "known_errors": ["Against 5 measured barriers along steps, r²SCAN+rVV10's median error is 35% (0.27 eV), and against 10 measured Ehrlich–Schwoebel barriers it is 0.15 eV (120% of their mean size), with 0.68 eV the worst. PBEsol's are 39% and 136%, and RPBE's 30% and 98%. Always guessing the median measured value would err by 18% and 0.05 eV (44%), so both miss our marks. It was noticed afterwards that one measured descent probably counts from a trap at the step's brink. Counted so, r²SCAN+rVV10's median error falls to 0.10 eV (85%), which still misses. Real steps have kinks, at which descent can be easier. On flat faces, mostly of metals, r²SCAN+rVV10's barriers have a median error of 26% against 87 measurements, which misses our mark of 20%.", "Against 26 measured adsorption energies of metal atoms, nearly all on metals, r²SCAN+rVV10's median error is 26% (0.53 eV; always guessing the measured median gives 15%), and it binds too strongly in 21. That misses our mark of 10%.", "A harder search from other starts, begun on another potential, was made for 7 random cases of this sort (1 slower one had not ended, and may do worse). It changed none of 27 barriers by over 0.03 eV, and 1 more had a value in only one of the searches. Rearranged structures are only met by chance, and it met one over 0.1 eV below the usual search's lowest in none of those cases.", "In 4 random cases at steps, one more layer with a finer k-mesh and more vacuum changed barriers by a mean of 0.02 eV (4% of their mean size) and at most 0.05 eV, and adsorption energies by a mean of 0.01 eV (1% or less of their mean size) and at most 0.01 eV. It changed one case's Ehrlich–Schwoebel barriers by more, from +0.09 to -0.06 eV by a hop, and from -0.07 to -0.16 by exchange. Wider terraces weren't tried. "], "meanings": "An adsorption energy is from the clean slab and the free atom, and is negative where the atom binds. The terrace's hop runs along the step, between the first and second rows behind the edge's own. A barrier for descending counts from the lowest site at the brink, or from the terrace's if the brink has none. An Ehrlich–Schwoebel barrier is the descent's saddle less that of the terrace's hop. In an exchange the adatom takes the place of an atom of the edge, and pushes it out to the step's foot. Exchange on the terrace and along the foot isn't covered, though on some (100) faces it is the terrace's easier move.", "doubts": ["Some of these results are doubtful; see the notes after them."], "energies_eV": {"barrier for hopping on the terrace": {"RPBE": 0.158, "r²SCAN+rVV10": 0.103}, "barrier for hopping along the step's foot": {"RPBE": 0.025, "r²SCAN+rVV10": 0.013}, "barrier for descending by a hop": {"RPBE": 0.71, "r²SCAN+rVV10": 0.892}, "Ehrlich–Schwoebel barrier, by a hop": {"RPBE": 0.975}, "barrier for descending by exchange": {"RPBE": 0.353}, "Ehrlich–Schwoebel barrier, by exchange": {"RPBE": 0.619}, "energy at the step's foot, from the terrace": {"RPBE": -0.539}, "adsorption energy at the step's foot": {"RPBE": -6.391, "r²SCAN+rVV10": -6.61}}, "rates_per_second": {"about": "At 25, 100, 250 and 400 °C, for crossing one copy of that saddle from the site that its barrier counts from, by transition-state theory with no tunnelling or recrossing. Every method takes RPBE's prefactors, which treat the adatom alone, on a held slab, as a quantum harmonic oscillator. The prefactors haven't been checked against measurements, and an error of 0.1 eV in a barrier changes a rate 49-fold at 25 °C and 5.6-fold at 400 °C.", "hopping on the terrace": {"prefactor": "2.1e12, 2.1e12, 2.1e12, 2.1e12 (from vibrations of 2.0, 2.2 and 6.2 THz at the site, and 2.1 and 6.1 THz across the saddle)", "note": "The barrier is under 3 kT from 250 °C in r²SCAN+rVV10, and from 400 °C in RPBE. The motion is then no longer by separate hops, and the rate is only a scale.", "RPBE": "4.4e9, 1.5e10, 6.2e10, 1.4e11", "r²SCAN+rVV10": "3.8e10, 8.4e10, 2.1e11, 3.5e11"}, "hopping along the step's foot": {"prefactor": "1.2e12, 1.2e12, 1.2e12, 1.2e12 (from vibrations of 1.3, 2.4 and 5.1 THz at the site, and 2.3 and 5.5 THz across the saddle)", "RPBE": "4.7e11, 5.7e11, 7.1e11, 8.0e11", "r²SCAN+rVV10": "7.4e11, 8.2e11, 9.2e11, 9.8e11"}, "descending by a hop": {"prefactor": "1.3e12, 1.3e12, 1.3e12, 1.3e12 (from vibrations of 1.2, 2.4 and 6.0 THz at the site, and 2.4 and 5.8 THz across the saddle)", "RPBE": "1.3e0, 3.3e2, 1.9e5, 6.3e6", "r²SCAN+rVV10": "1.1e-3, 1.2e0, 3.3e3, 2.7e5"}, "descending by exchange": {"prefactor": "2.1e12, 2.1e12, 2.1e12, 2.1e12 (assumed to be that for hopping on the terrace, so these rates may be tenfold off or more)", "RPBE": "2.2e6, 3.5e7, 8.2e8, 4.7e9"}}, "sites_and_saddles_in_RPBE": {"terrace site": {"nearest_neighbours_A": "1 Co at 2.35, 2 Co at 2.39", "distance_beyond_the_edge's_row_A": -2.92, "height_over_the_edge's_row_A": 1.86, "most_displaced_atom_of_the_slab": "Co, by 0.09 Å", "adatom's_Bader_charge_e": 1.03, "adatom's_Hirshfeld_moment_muB_along_the_top_layer's": -0.79, "change_in_the_work_function_eV": -0.96, "atoms_around_the_adatom_A": "Zr 0.00 0.00 0.00; Co 0.00 1.07 -2.10; Co 1.31 -1.17 -1.63; Co -1.31 -1.17 -1.63; Co -2.49 0.99 -2.01; Co 2.49 0.99 -2.01; Co 0.00 -3.18 -1.24; Co 0.00 -0.84 -3.72; Co -1.26 3.13 -2.47; Co 1.26 3.13 -2.47"}, "saddle on the terrace": {"energy_over_the_terrace_site_eV": 0.158, "nearest_neighbours_A": "1 Co at 2.33, 1 Co at 2.34, 1 Co at 2.54", "distance_beyond_the_edge's_row_A": -3.42, "height_over_the_edge's_row_A": 1.89, "most_displaced_atom_of_the_slab": "Co, by 0.08 Å", "adatom's_Bader_charge_e": 1.03, "adatom's_Hirshfeld_moment_muB_along_the_top_layer's": -0.82, "change_in_the_work_function_eV": -0.96, "adatom's_rough_share_of_the_motion_along_the_path": 0.93, "atoms_around_the_adatom_A": "Zr 0.00 0.00 0.00; Co 1.03 0.54 -2.03; Co -0.30 -1.71 -1.57; Co -1.54 0.51 -1.95; Co 2.22 -1.61 -1.51; Co -0.28 2.62 -2.36; Co -2.78 -1.62 -1.53; Co 0.99 -1.34 -3.66; Co 0.98 -3.73 -1.18; Co 3.49 0.50 -1.97; Co -0.29 0.80 -4.08; Co -1.55 -1.33 -3.66"}, "site at the brink": {"energy_over_the_terrace_site_eV": 0.423, "nearest_neighbours_A": "1 Co at 2.25, 2 Co at 2.48", "distance_beyond_the_edge's_row_A": -1.02, "height_over_the_edge's_row_A": 1.85, "most_displaced_atom_of_the_slab": "Co, by 0.14 Å", "adatom's_Bader_charge_e": 0.98, "adatom's_Hirshfeld_moment_muB_along_the_top_layer's": -0.85, "change_in_the_work_function_eV": -0.92, "atoms_around_the_adatom_A": "Zr 0.00 0.00 0.00; Co 0.00 0.83 -2.09; Co 1.29 -1.41 -1.58; Co -1.29 -1.41 -1.58; Co 2.48 0.70 -1.95; Co -2.48 0.70 -1.95; Co 0.00 -1.12 -3.65; Co 1.27 2.87 -2.41; Co -1.27 2.87 -2.41"}, "saddle of the descent by a hop": {"energy_over_the_terrace_site_eV": 1.133, "nearest_neighbours_A": "2 Co at 2.23", "distance_beyond_the_edge's_row_A": 0.66, "height_over_the_edge's_row_A": 1.62, "most_displaced_atom_of_the_slab": "Co, by 0.09 Å", "adatom's_Bader_charge_e": 0.93, "adatom's_Hirshfeld_moment_muB_along_the_top_layer's": -0.79, "change_in_the_work_function_eV": -0.99, "adatom's_rough_share_of_the_motion_along_the_path": 0.93, "atoms_around_the_adatom_A": "Zr 0.00 0.00 0.00; Co -1.32 0.38 -1.76; Co 1.32 0.38 -1.76; Co 0.00 2.42 -2.04; Co -1.26 -1.57 -3.27; Co 1.26 -1.57 -3.27; Co 0.00 0.59 -3.81; Co -2.53 2.44 -2.10; Co 2.53 2.44 -2.10; Co -3.74 0.29 -1.72; Co 3.74 0.29 -1.72"}, "saddle of the descent by exchange": {"energy_over_the_terrace_site_eV": 0.776, "nearest_neighbours_A": "1 Co at 2.36, 1 Co at 2.43, 1 Co at 2.50, 1 Co at 2.79", "distance_beyond_the_edge's_row_A": -0.65, "height_over_the_edge's_row_A": 1.41, "most_displaced_atom_of_the_slab": "Co, by 1.19 Å, with its neighbours 1 Co at 2.22, 1 Zr at 2.36 Å", "adatom's_Bader_charge_e": 1.04, "adatom's_Hirshfeld_moment_muB_along_the_top_layer's": -0.74, "change_in_the_work_function_eV": -0.79, "adatom's_rough_share_of_the_motion_along_the_path": 0.31, "atoms_around_the_adatom_A": "Zr 0.00 0.00 0.00; Co 0.52 -2.01 -1.13; Co -1.21 1.30 -1.66; Co 1.36 1.29 -1.65; Co -2.35 -0.89 -1.21; Co 2.58 -0.81 -1.19; Co -1.14 -0.68 -3.21; Co 1.29 -0.68 -3.22; Co 0.07 3.34 -2.05; Co 0.08 1.47 -3.74; Co -3.68 1.16 -1.63"}, "site at the step's foot": {"energy_over_the_terrace_site_eV": -0.539, "nearest_neighbours_A": "1 Co at 2.45, 1 Co at 2.50, 1 Co at 2.59, 1 Co at 2.64, 1 Co at 2.79", "distance_beyond_the_edge's_row_A": 2.37, "height_over_the_edge's_row_A": 0.07, "most_displaced_atom_of_the_slab": "Co, by 0.09 Å", "adatom's_Bader_charge_e": 1.14, "adatom's_Hirshfeld_moment_muB_along_the_top_layer's": -0.78, "change_in_the_work_function_eV": -0.55, "atoms_around_the_adatom_A": "Zr 0.00 0.00 0.00; Co 1.02 0.45 -2.18; Co -0.30 -1.74 -1.77; Co 0.98 2.34 -0.53; Co -1.56 0.42 -2.09; Co -1.51 2.29 -0.51; Co 2.21 -1.70 -1.72; Co -0.29 2.56 -2.57; Co -2.79 -1.71 -1.74; Co 3.49 0.42 -2.09; Co 0.97 -3.83 -1.33; Co 3.46 2.30 -0.52"}, "saddle along the step's foot": {"energy_over_the_terrace_site_eV": -0.514, "nearest_neighbours_A": "1 Co at 2.36, 1 Co at 2.55, 1 Co at 2.57, 1 Co at 2.63", "distance_beyond_the_edge's_row_A": 2.64, "height_over_the_edge's_row_A": -0.04, "most_displaced_atom_of_the_slab": "Co, by 0.20 Å", "adatom's_Bader_charge_e": 1.15, "adatom's_Hirshfeld_moment_muB_along_the_top_layer's": -0.78, "change_in_the_work_function_eV": -0.54, "adatom's_rough_share_of_the_motion_along_the_path": 0.93, "atoms_around_the_adatom_A": "Zr 0.00 0.00 0.00; Co -0.03 0.77 -2.23; Co 1.26 -1.43 -1.69; Co -1.31 -1.43 -1.68; Co -0.03 2.58 -0.49; Co 2.47 0.70 -1.98; Co -2.52 0.70 -1.98; Co 2.44 2.57 -0.44; Co -2.49 2.58 -0.44; Co -0.03 -3.53 -1.27; Co -0.03 -1.13 -3.80; Co 1.25 2.86 -2.53; Co -1.30 2.86 -2.54"}}, "clean_surface": {"work_function_eV": {"RPBE": 4.56, "r²SCAN+rVV10": 4.88}, "largest_Hirshfeld_moment_of_an_atom_muB": {"RPBE": 1.95, "r²SCAN+rVV10": 1.96}}, "free_atom": {"moment_muB": {"RPBE": 2.0, "r²SCAN+rVV10": 4.0}, "note": "Each is that method's lowest state, while the real atom has 2 unpaired electrons (by ASE's table)."}, "notes_on_the_results": {"doubts": ["At the saddle along the step's foot the curvature along the estimated path is +0.13 eV/Å² in r²SCAN+rVV10, so it may be a shallow dip beside a slightly higher saddle."]}, "run_times": ["r²SCAN+rVV10 relaxation of a bulk metal in the DFT code (1 atoms): 13 s on 8 vCPUs (AMD EPYC).", "r²SCAN+rVV10 relaxation of a clean slab (80 atoms): 780 s on 16 vCPUs (AMD EPYC).", "RPBE relaxation of a bulk metal in the DFT code (1 atoms): 6 s on 8 vCPUs (AMD EPYC).", "RPBE relaxation of a clean slab, 2 runs (80 atoms): 115 to 316 s each on 16 vCPUs (AMD EPYC, AMD EPYC 9755).", "search for sites and paths on the learned potential PET-OMat-S v1.0.0 (81 atoms): 242 s on 8 vCPUs (Intel Xeon).", "RPBE single points that steer the search in the DFT code, 8 runs (81 atoms): 16 to 30 s each on one H100.", "search for sites and paths on the learned potential PET-OMat-S v1.0.0, corrected to the DFT points so far, 7 runs (81 atoms): 309 to 906 s each on 8 vCPUs (AMD EPYC, Intel Xeon).", "RPBE points that settle a minimum, and its search for lower states, in the DFT code, 5 runs (81 atoms): 35 to 68 s each on one H100.", "RPBE points that settle a saddle, and its search for lower states, in the DFT code, 7 runs (81 atoms): 50 to 150 s each on one H100.", "RPBE single point of a clean slab, with the search for lower states, in the DFT code (80 atoms): 1,162 s on 16 vCPUs (Intel Xeon).", "RPBE states of a free atom in the DFT code (1 atoms): 22 s on 8 vCPUs (AMD EPYC).", "RPBE single points for the adatom's vibrations in the DFT code, 6 runs (81 atoms): 31 to 51 s each on one H100.", "r²SCAN+rVV10 single point of a clean slab, with the search for lower states, in the DFT code (80 atoms): 1,119 s on 16 vCPUs (AMD EPYC).", "r²SCAN+rVV10 states of a free atom in the DFT code (1 atoms): 112 s on 8 vCPUs (AMD EPYC).", "r²SCAN+rVV10 points that settle a minimum, and its search for lower states, in the DFT code, 4 runs (81 atoms): 60 to 186 s each on one H100.", "r²SCAN+rVV10 points that settle a saddle, and its search for lower states, in the DFT code, 5 runs (81 atoms): 109 to 231 s each on one H100."]}